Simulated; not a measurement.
{"property": "hyperfine couplings of a paramagnetic defect, as ESR and ENDOR would see them", "host": "rock-salt MgO", "formula": "MgO", "defect": "N on a site of O next to a vacancy of Mg", "symbol": "N_O–v_Mg", "charge": 0, "spin_S": "1/2", "method": "Every coupling is calculated by DFT, and not measured, in the plane-wave PAW program VASP 6.6.1 (a patched build), with the tensors as in Szász, Hornos, Marsman and Gali (Phys. Rev. B 88, 075202). Each is under its method's name: the screened hybrid HSE06; DD-PBE0, an unscreened hybrid with a share of 1/ε∞ = 0.333 of exact exchange (with ε∞ from r²SCAN in our DFT code); the meta-GGA r²SCAN; or the GGA PBEsol. With less exact exchange a trapped carrier tends to spread further. The cell has 160 sites, on r²SCAN's lattice from our DFT code, with the Γ point alone, a cutoff of 405 eV and the PAW files Mg_pv, N and O. The starting structure and the spin came from an earlier search over sites, shapes and spins, in r²SCAN and HSE06 in our DFT code. HSE06 relaxed it at that spin, aiming at forces under 0.05 eV/Å. Each method was then made self-consistent at that one structure and spin, from HSE06's orbitals. The contact term includes VASP's perturbative term for the core's polarisation at N and O, which VASP finds with a GGA's potential in every method. It leaves out the frozen core's polarisation at Mg. The calculation is scalar-relativistic, with no spin–orbit coupling, and so has no g shift and no orbital term. It has no vibrations either. Nuclear spins, moments and abundances are from EasySpin's table, after Stone (IAEA INDC(NDS)-0658 and 0650).", "lab_check": "For nuclei other than transition-metal guests' own, the method passed its check against 73 measured couplings of 45 centres: HSE06's median error in a coupling's size was 7%, with 65 within 30%. DD-PBE0's was 7%, r²SCAN's 10% and PBEsol's 19%. HSE06's median error in 16 measured quadrupole couplings' sizes was 8%, and 58 of 71 centres had the point group of their source's model. Signs weren't checked, and many of the measured values were read from abstracts or from others' tables. Another 8 measured centres have no finished calculation.", "known_error": "In tests in HSE06 on a few centres, the largest coupling of the atom with the most spin changed by up to 7% in a cell twice as large (5 centres, in SiC, AlN, Si₃N₄ and HfO₂), by up to 3% with a higher cutoff and finer grids (9 centres), and by under 1% when relaxed further (10). In the first two of those tests, weaker couplings changed by up to 11% and 6%. All of those were at the Γ point. For five more centres in smaller cells of InGaZnO₄, In₂O₃ and ZnO, three of them at a mean-value point, the higher cutoff and finer grids changed none by over 4%. In narrower gaps the spin reaches further, and the errors are larger: for Se⁺ in Si, in PBEsol, 512 sites on a mesh changed the nearest Si's coupling by about 20%, and a weaker one by over a factor of two. Each PAW file was tested on a few small radicals or free ions, against all-electron X2C in PySCF in the same functional, with the coupling's operator by our own code. Each isotope below has VASP's error in a for the worst test with s-like spin, and for the worst with pure p or d spin, whose a comes from polarisation alone, where there was such a test. Those errors are percentages of the all-electron HSE06 value, and a positive one lies on the side away from zero. With p or d spin, much of r²SCAN's and PBEsol's difference from HSE06 in a is this error in the core's treatment, so b and the atoms' spins compare the functionals more fairly. The field gradients weren't tested in that way. Quadrupole couplings of B, Zn, Ga, Ge and In may be somewhat off. Searching 61 defects again, with three times the random moves, found a lower state at 7 of their 183 stable charges (4%).", "definitions": "Couplings are for H = S·A·I, with the state's whole spin S, and include the sign of the isotope's magnetic moment. The isotropic part a is the contact term. The axial part b is half of the dipolar principal value of largest size, so an axial tensor has a + 2b along its axis and a − b across it. At g = 2, 28.0 MHz splits a line by 1 mT. Vzz is the electric field gradient's principal value of largest size, and η is |Vxx − Vyy|/|Vzz|. In the methods other than HSE06, b and Vzz are from the principal values whose axes lie nearest to HSE06's. An atom's spin is the net spin, in electrons, of all the space that is nearer to it than to any other atom, so a vacancy's is shared among its neighbours. The parts by angular momentum are those within its PAW sphere, which misses much of a diffuse orbital and can take in some of a neighbour's. Places are in Å from the defect's middle. They and the axes are in the Cartesian frame of the primitive cell below. A small v is a vacancy.", "notes": ["In the search this charge was never the lowest, at any Fermi level in the gap, so it would be seen only out of equilibrium, as after light or irradiation."], "structure_in_HSE06": {"in_words": "One N lies 0.66 Å from a 6-fold site of O, with 1 O at 1.42 Å and 3 Mg at 2.10 to 2.21 Å. A 6-fold site of Mg is empty, 1.56 Å from the N. Of the host's other atoms, these have drawn apart: Mg–O from 2.10 to 2.85 Å and Mg–O from 2.10 to 3.07 Å.", "atoms_as_element_x_y_z_spin": ["N 0.76 -0.16 0.00 0.70", "O -0.22 -1.18 0.00 0.20", "Mg 1.53 -2.12 0.00 0.03", "Mg 1.24 0.15 2.14 0.00", "Mg 1.24 0.15 -2.13 0.00", "O -0.77 2.41 0.00 0.02", "O -3.01 0.16 0.00 0.00", "O -0.78 0.19 2.32 0.00", "O -0.78 0.19 -2.32 0.00", "Mg 1.24 2.35 0.00 0.01", "Mg 3.56 0.15 0.00 0.01", "O 1.37 -1.97 -2.12 0.00", "O 1.37 -1.98 2.13 0.00", "Mg -2.80 2.20 0.00 0.00", "Mg -2.80 0.18 2.04 0.00", "Mg -2.80 0.18 -2.05 0.00", "Mg -0.77 2.20 2.05 0.00", "Mg -0.77 2.21 -2.05 0.00", "Mg -0.72 -1.81 -2.14 0.00", "Mg -0.72 -1.82 2.14 0.00"]}, "spin_on_all_atoms_by_element": {"HSE06": {"Mg": 0.04, "N": 0.7, "O": 0.26}, "DD-PBE0": {"Mg": 0.04, "N": 0.72, "O": 0.24}, "r²SCAN": {"Mg": 0.04, "N": 0.69, "O": 0.27}, "PBEsol": {"Mg": 0.06, "N": 0.63, "O": 0.32}}, "isotopes": {"¹⁴N": {"I": "1", "γ/2π_MHz/T": 3.078, "Q_barn": 0.02044, "natural_abundance_percent": 99.632, "tests_on_radicals": {"with s-like spin": {"all_electron_a_in_HSE06_MHz": 127, "VASP's_error_percent": {"HSE06": 2, "r²SCAN": 13, "PBEsol": 5}}, "with pure p spin": {"all_electron_a_in_HSE06_MHz": 26.2, "VASP's_error_percent": {"HSE06": 6, "r²SCAN": 67, "PBEsol": 22}}, "VASP's_error_in_b_in_HSE06_percent": 3}}, "¹⁷O": {"I": "5/2", "γ/2π_MHz/T": -5.774, "Q_barn": -0.0256, "natural_abundance_percent": 0.038, "tests_on_radicals": {"with s-like spin": {"all_electron_a_in_HSE06_MHz": -275, "VASP's_error_percent": {"HSE06": 3, "r²SCAN": 15, "PBEsol": 6}}, "with pure p spin": {"all_electron_a_in_HSE06_MHz": -58.8, "VASP's_error_percent": {"HSE06": 5, "r²SCAN": 69, "PBEsol": 19}}, "VASP's_error_in_b_in_HSE06_percent": 2}}, "²⁵Mg": {"I": "5/2", "γ/2π_MHz/T": -2.608, "Q_barn": 0.199, "natural_abundance_percent": 10.0, "tests_on_radicals": {"with s-like spin": {"all_electron_a_in_HSE06_MHz": -177, "VASP's_error_percent": {"HSE06": 0, "r²SCAN": -6, "PBEsol": 0}}, "VASP's_error_in_b_in_HSE06_percent": 1}}}, "about_the_shells": "No symmetry was imposed on the runs. The approximate point group has those of the crystal's operations that keep the nearby atoms within 0.07 Å (0.2 Å in a flexible network, if its bonds match), and the main spins and their couplings within 15%, in HSE06 or on a mesh if one was run. Spins and tensors are averaged over it, since the supercell and its k-point often have less symmetry than the defect. Where they split like nuclei by more than that, the group found is too low. A shell is the nuclei of one element that lie about as far from the defect's middle and whose principal values match within about 5% of the largest, by symmetry or by chance. Its values are their mean, and its place, neighbours and axis are those of one of them. Only the defect's own atoms, those with the most spin and the most strongly coupled are given, and none that lies nearly as close to the defect's image in the next cell. The values are for one frozen structure, whose spin can be gathered on fewer atoms than ESR finds. A real centre that hops or tunnels between like distortions shows their average, and one on another of the host's sites may differ.", "approximate_point_group": "Cs", "shells": [{"nucleus": "¹⁴N", "count": 1, "role": "the defect's own and the one with the most spin in HSE06", "place_Å": "0.76 -0.16 0.00", "neighbours": "1 O at 1.42 Å and 3 Mg at 2.10 to 2.21 Å", "spin_on_each_atom": {"HSE06": 0.698, "DD-PBE0": 0.717, "r²SCAN": 0.686, "PBEsol": 0.628}, "spin_in_its_sphere_in_HSE06": {"s": 0.02, "p": 0.458}, "isotropic_a_MHz": {"HSE06": 32.4, "DD-PBE0": 35.9, "r²SCAN": 54.9, "PBEsol": 23.8}, "core's_part_of_a_in_HSE06_MHz": -34.5, "axial_b_MHz": {"HSE06": 35.4, "DD-PBE0": 36.2, "r²SCAN": 35.7, "PBEsol": 31.4}, "principal_values_in_HSE06_MHz": [103, -3.69, -2.2], "axis_of_b_in_HSE06": "-0.68 0.74 0.00", "quadrupole_coupling_eQVzz/h_MHz": {"HSE06": -8.14, "DD-PBE0": -8.25, "r²SCAN": -8.2, "PBEsol": -7.6}, "η_in_HSE06": 0.46}, {"nucleus": "¹⁷O", "count": 1, "place_Å": "-0.22 -1.18 0.00", "from_the_nearest_atom_with_the_most_spin_Å": 1.42, "neighbours": "1 N at 1.42 Å and 3 Mg at 1.99 to 2.29 Å", "spin_on_each_atom": {"HSE06": 0.196, "DD-PBE0": 0.186, "r²SCAN": 0.197, "PBEsol": 0.218}, "spin_in_its_sphere_in_HSE06": {"s": 0.004, "p": 0.155}, "isotropic_a_MHz": {"HSE06": -22.3, "DD-PBE0": -25.1, "r²SCAN": -35.1, "PBEsol": -12.5}, "core's_part_of_a_in_HSE06_MHz": 27.8, "axial_b_MHz": {"HSE06": -35.6, "DD-PBE0": -34.6, "r²SCAN": -34.8, "PBEsol": -37.0}, "principal_values_in_HSE06_MHz": [-93.5, 14.7, 11.9], "axis_of_b_in_HSE06": "0.78 -0.63 0.00", "quadrupole_coupling_eQVzz/h_MHz": {"HSE06": -12.9, "DD-PBE0": -13.1, "r²SCAN": -13.0, "PBEsol": -11.9}, "η_in_HSE06": 0.51}, {"nucleus": "¹⁷O", "count": 1, "place_Å": "-0.77 2.41 0.00", "from_the_nearest_atom_with_the_most_spin_Å": 2.99, "neighbours": "5 Mg at 1.99 to 2.06 Å", "spin_on_each_atom": {"HSE06": 0.022, "DD-PBE0": 0.02, "r²SCAN": 0.028, "PBEsol": 0.035}, "spin_in_its_sphere_in_HSE06": {"s": 0.001, "p": 0.018}, "isotropic_a_MHz": {"HSE06": -8.38, "DD-PBE0": -8.52, "r²SCAN": -10.4, "PBEsol": -7.98}, "core's_part_of_a_in_HSE06_MHz": 2.97, "axial_b_MHz": {"HSE06": -3.88, "DD-PBE0": -3.58, "r²SCAN": -4.9, "PBEsol": -5.67}, "principal_values_in_HSE06_MHz": [-16.1, -4.51, -4.48], "axis_of_b_in_HSE06": "-0.51 0.86 0.00", "quadrupole_coupling_eQVzz/h_MHz": {"HSE06": 1.22, "DD-PBE0": 1.24, "r²SCAN": 1.07, "PBEsol": 1.0}, "η_in_HSE06": 0.1}, {"nucleus": "¹⁷O", "count": 1, "place_Å": "3.47 -1.93 0.00", "from_the_nearest_atom_with_the_most_spin_Å": 3.24, "neighbours": "6 Mg at 1.96 to 2.16 Å", "spin_on_each_atom": {"HSE06": 0.011, "DD-PBE0": 0.011, "r²SCAN": 0.013, "PBEsol": 0.014}, "spin_in_its_sphere_in_HSE06": {"s": 0.001, "p": 0.009}, "isotropic_a_MHz": {"HSE06": -3.62, "DD-PBE0": -3.72, "r²SCAN": -4.31, "PBEsol": -3.36}, "core's_part_of_a_in_HSE06_MHz": 1.51, "axial_b_MHz": {"HSE06": -2.07, "DD-PBE0": -2.02, "r²SCAN": -2.37, "PBEsol": -2.35}, "principal_values_in_HSE06_MHz": [-7.76, -1.58, -1.53], "axis_of_b_in_HSE06": "0.74 -0.67 0.00", "quadrupole_coupling_eQVzz/h_MHz": {"HSE06": -0.5, "DD-PBE0": -0.5, "r²SCAN": -0.53, "PBEsol": -0.49}, "η_in_HSE06": 0.3}, {"nucleus": "²⁵Mg", "count": 1, "place_Å": "1.53 -2.12 0.00", "from_the_nearest_atom_with_the_most_spin_Å": 2.1, "neighbours": "5 O at 1.96 to 2.14 Å and 1 N at 2.10 Å", "spin_on_each_atom": {"HSE06": 0.032, "DD-PBE0": 0.031, "r²SCAN": 0.032, "PBEsol": 0.035}, "spin_in_its_sphere_in_HSE06": {"s": -0.002, "p": 0.004, "d": 0.007}, "isotropic_a_MHz": {"HSE06": 5.34, "DD-PBE0": 5.77, "r²SCAN": 4.44, "PBEsol": 2.67}, "axial_b_MHz": {"HSE06": -1.29, "DD-PBE0": -1.32, "r²SCAN": -1.27, "PBEsol": -1.17}, "principal_values_in_HSE06_MHz": [6.75, 6.5, 2.75], "axis_of_b_in_HSE06": "0.38 0.92 0.00", "quadrupole_coupling_eQVzz/h_MHz": {"HSE06": -5.85, "DD-PBE0": -5.98, "r²SCAN": -5.75, "PBEsol": -4.81}, "η_in_HSE06": 0.88}, {"nucleus": "²⁵Mg", "count": 2, "place_Å": "1.24 0.15 -2.13", "from_the_nearest_atom_with_the_most_spin_Å": 2.21, "neighbours": "5 O at 2.03 to 2.16 Å and 1 N at 2.21 Å", "spin_on_each_atom": {"HSE06": -0.002, "DD-PBE0": -0.002, "r²SCAN": -0.003, "PBEsol": -0.001}, "spin_in_its_sphere_in_HSE06": {"s": -0.001, "p": -0.001}, "isotropic_a_MHz": {"HSE06": 2.77, "DD-PBE0": 2.87, "r²SCAN": 2.9, "PBEsol": 2.65}, "axial_b_MHz": {"HSE06": -0.15, "DD-PBE0": -0.14, "r²SCAN": -0.12, "PBEsol": -0.15}, "principal_values_in_HSE06_MHz": [2.96, 2.88, 2.47], "axis_of_b_in_HSE06": "-0.34 -0.28 0.90", "quadrupole_coupling_eQVzz/h_MHz": {"HSE06": 3.08, "DD-PBE0": 3.08, "r²SCAN": 3.05, "PBEsol": 3.01}, "η_in_HSE06": 0.82}, {"nucleus": "²⁵Mg", "count": 1, "place_Å": "3.56 0.15 0.00", "from_the_nearest_atom_with_the_most_spin_Å": 2.82, "neighbours": "5 O at 2.01 to 2.09 Å", "spin_on_each_atom": {"HSE06": 0.008, "DD-PBE0": 0.007, "r²SCAN": 0.007, "PBEsol": 0.009}, "isotropic_a_MHz": {"HSE06": -0.1, "DD-PBE0": -0.03, "r²SCAN": -0.11, "PBEsol": -0.49}, "axial_b_MHz": {"HSE06": -0.28, "DD-PBE0": -0.28, "r²SCAN": -0.27, "PBEsol": -0.28}, "principal_values_in_HSE06_MHz": [-0.66, 0.2, 0.18], "axis_of_b_in_HSE06": "0.99 0.15 0.00", "quadrupole_coupling_eQVzz/h_MHz": {"HSE06": 9.68, "DD-PBE0": 9.73, "r²SCAN": 9.52, "PBEsol": 8.88}, "η_in_HSE06": 0.21}, {"nucleus": "²⁵Mg", "count": 1, "place_Å": "1.24 2.35 0.00", "from_the_nearest_atom_with_the_most_spin_Å": 2.55, "neighbours": "5 O at 2.00 to 2.15 Å", "spin_on_each_atom": {"HSE06": 0.006, "DD-PBE0": 0.006, "r²SCAN": 0.005, "PBEsol": 0.006}, "isotropic_a_MHz": {"HSE06": 0.22, "DD-PBE0": 0.24, "r²SCAN": 0.27, "PBEsol": -0.03}, "axial_b_MHz": {"HSE06": -0.36, "DD-PBE0": -0.36, "r²SCAN": -0.33, "PBEsol": -0.33}, "principal_values_in_HSE06_MHz": [0.59, 0.57, -0.49], "axis_of_b_in_HSE06": "0.18 0.98 0.00", "quadrupole_coupling_eQVzz/h_MHz": {"HSE06": 10.8, "DD-PBE0": 10.9, "r²SCAN": 10.6, "PBEsol": 9.88}, "η_in_HSE06": 0.29}], "agreement_between_methods": {"about": "Each is against HSE06. The overlap is 1 − Σ|s − s′|/Σ(|s| + |s′|) over all atoms, and is 1 where their spins are the same. The counts and the mean are over the shells above that have a principal value of 5 MHz or more in HSE06, and the mean is of the changes' sizes, in the principal value whose axis lies nearest to that of HSE06's largest.", "DD-PBE0": {"overlap_of_the_atoms'_spins": 0.98, "shells_with_the_same_sign_of_a": "5 of 5", "same_strongest_shell": true, "mean_change_in_the_largest_principal_value_percent": 3}, "r²SCAN": {"overlap_of_the_atoms'_spins": 0.98, "shells_with_the_same_sign_of_a": "5 of 5", "same_strongest_shell": true, "mean_change_in_the_largest_principal_value_percent": 18}, "PBEsol": {"overlap_of_the_atoms'_spins": 0.93, "shells_with_the_same_sign_of_a": "5 of 5", "same_strongest_shell": true, "mean_change_in_the_largest_principal_value_percent": 17}}, "host_crystal": {"space_group": "Fm-3m", "primitive_cell_Å": ["2.1019 -2.1019 0.0000", "-2.1019 0.0000 -2.1019", "2.1019 2.1019 0.0000"], "supercell_matrix": [[1, 4, 5], [-1, -2, 3], [3, -2, -1]], "nearest_image_Å": 12.6}, "run_times": ["a rough start in PBEsol or PBEsol+U, an HSE06 relaxation, and the couplings in HSE06 and then in the three other methods, in VASP (159 atoms): 4,414 s on 16 vCPUs (AMD EPYC)."]}